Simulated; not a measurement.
{"formula": "RbBSe3", "space_group": "P2_1/c", "property": "point defect", "of": {"defect": "Br on Se's site", "site": ["Se", "4e", 0.0353, 0.6921, 0.8633]}, "method": {"name": "r²SCAN+rVV10 supercell at one k-point, searched from several starting structures in PBEsol, corrected for its size, and set against HSE06's band edges", "program": "VASP 6.6.1, with our DFT code for the band edges and the permittivity, and pydefect 0.10.1 for the correction", "known_error": "Twenty donors' levels were 0.15 eV from measured ones on average, but the seven deeper than 0.1 eV were 0.4 off and the worst 1.4, and localised holes were up to 0.8 eV too deep; formation energies were 0.5 eV off for Schottky and Frenkel pairs, nearly all in halides, and a like calculation of neutral oxygen vacancies was 0.8 eV off."}, "notes": ["Charges from +1 to −1 were calculated, in a supercell of 60 atoms whose images lie 10.6 Å apart. There, at one mean-value k-point, away from Γ, VASP relaxed 13 defect structures with PBEsol, and then, with r²SCAN+rVV10, the best at each charge that the defect held. A relaxation stops, often at its first step in the second functional, once it is predicted to gain under 4 meV more in the first or 8 meV in the second, and that gain is counted. One that runs out of steps may have up to 50 meV left. The size correction (after Kumagai and Oba) uses a static permittivity of 6.1 to 9.7 by axis. Of three sites it is on the one that is lowest at a charge of +1, by 0.22 and 0.34 eV in PBEsol. Its other charges were started only there, and on another site its levels may differ.", "Br₂ is taken as no richer than at 1000 K and 1 bar, and all else is at 0 K.", "The remaining notes are on the crystal's structure and ground state.", "The gap in r²SCAN+rVV10 is typically 20 to 30% too narrow, by our tests."], "caution": "Some of these results are doubtful; see the notes after them.", "structure": {"cell": {"a": 7.211, "b": 12.312, "c": 6.169, "beta": 105.11}, "sites": [["Rb", "4e", 0.2437, 0.0764, 0.2948], ["B", "4e", 0.1982, 0.7294, 0.1789], ["Se", "4e", 0.0353, 0.6921, 0.8633], ["Se", "4e", 0.2969, 0.5872, 0.3384], ["Se", "4e", 0.4427, 0.6805, 0.6767]], "relaxed_in": "r²SCAN+rVV10", "starting_structure": "a measured one from the Crystallography Open Database"}, "values": {"host_band_gap_eV": 2.5, "stable_charges": [1, 0, -1], "transition_levels": [{"charges": "+1/0", "above_valence_band_eV": null, "below_conduction_band_eV": null}, {"charges": "0/-1", "above_valence_band_eV": 1.36, "below_conduction_band_eV": 1.14, "kind": "hole localised at the defect"}], "formation_energy_with_fermi_level_at_valence_band_top_eV": {"+1": 0.71, "0": 1.5, "-1": 2.87}, "formation_energy_with_fermi_level_in_mid_gap_eV": 1.5, "growth_for_these_energies": {"favours_the_defect": "most", "chemical_potentials_from_elements_at_0_K_eV": {"Br": -1.42, "Se": -0.13}, "in_equilibrium_with": ["solid Rb₂B₂Se₇ from the Materials Project", "solid Rb₄B₉Se₉ from the Materials Project", "solid RbBr from the Materials Project"]}, "unpaired_electrons": {"+1": 0, "0": 1, "-1": 0}, "capture_of_a_carrier": {"charge_before": 0, "captures": "electron", "zero_phonon_line_eV": 1.14, "relaxation_energy_eV": 0.69, "mean_phonon_energy_meV": 27, "huang_rhys_factor": 25.1, "classical_barrier_to_nonradiative_capture_eV": 0.07, "emission_peak_if_radiative_eV": null, "emission_width_at_300_K_eV": null}}, "ground_state": {"method": "r²SCAN+rVV10", "program": "our DFT code", "energy_above_hull_meV_per_atom": 0, "magnetic_order": "none"}, "notes_on_the_results": {"notes": ["Aligned by the mean electrostatic potential, HSE06's valence-band top lies 0.33 eV below r²SCAN+rVV10's, and its conduction-band bottom 0.34 eV above r²SCAN+rVV10's, whose gap is 1.82 eV with the supercell's settings. Unless it is said below, a deep level stays put while those edges move, so its depth changes by that edge's shift.", "The level (+1/0) isn't settled, since if the localised hole comes out too deep, it comes out too near the valence band. The crossing (+1/−1) doesn't depend on that, and lies 1.08 eV above the valence-band top. At the level (0/−1) the hole is localised on a pair of Se that were 3.41 Å apart. Its energy is taken from the orbital that it empties, in the distorted cell with that orbital filled, since r²SCAN would spread it out, and moves with the valence-band top from r²SCAN to HSE06.", "At a charge of +1, it has 1 B at 2.06 Å, where Se had 2 B at 2.05 to 2.07 Å (of which 1 B is now 3.13 Å away), and lies 0.4 Å off the site. At a charge of −1, it has 1 B at 2.10 Å, where Se had 2 B at 2.05 to 2.07 Å (of which 1 B is now 3.39 Å away), and lies 0.5 Å off the site, and one Se atom has moved 1.0 Å off its site. At a charge of 0 the defect has the localised hole. It is shared by two Se, which close from 3.41 to 2.96 Å and hold 39% and 37% of its orbital. Another bond of 2.90 Å, between two Se, shortens by 0.36 Å.", "At a charge of 0 the defect can capture an electron from the conduction-band bottom, which frees 1.14 eV. The atoms then move, by 7.1 amu^½ Å in mass-weighted distance, and give 0.69 eV to phonons, so the emission peaks at 0.45 eV. Of that relaxation, 0.12 eV is the correction for the cell's size, mostly for the ions' polarisation beyond it. The motion and its forces are only those within the cell. By the forces that set off that motion, the phonons' mean energy is 27 meV, and so the Huang–Rhys factor is 25. That makes the band 0.32 eV wide at half its height in the cold, and 0.46 eV at 300 K. The two states' parabolas cross 0.07 eV up, which is the classical barrier to capture without light. Any error in HSE06's gap passes into these energies. Stiff modes rule the phonons' mean energy, so the Huang–Rhys factor is a lower bound. By these energies so much of what the capture frees goes to phonons that it would hardly give light, so its peak and width are only for information. The electron is taken from its band's edge, though by this method it first traps itself in this crystal, by 0.83 eV, which would lower the zero-phonon line by as much. In our tests in GaN, this method's emission peaks were 0.15 to 0.9 eV too low.", "These numbers aren't settled, and are only for information. Counted from the valence-band top, the runs put the level (+1/0) at 0.79 eV.", "The charge 0 is stable by only 0.29 eV, which is within this method's error, so it may not be stable at all. Only the nearest neighbours are listed, so longer bonds may be left out. HSE06 often makes so wide a gap too narrow, by a few tenths of an eV or, in the widest, by over 2 eV, so levels may lie further from one edge or both than is given, and one just inside the true gap may be missed. The edges' error also passes into the formation energies of charged states, and of those with a shallow or localised carrier."]}, "run_times": {"this_property": ["Our DFT code, r²SCAN single point (20 atoms, 18 k-points): 28 s on 4 vCPUs (AMD EPYC).", "Our DFT code, r²SCAN single point (20 atoms, 90 k-points): 13 s on 16 vCPUs (AMD EPYC).", "Our DFT code, r²SCAN single point with band energies, 3 runs (20 atoms, 18 k-points): from 12 s (bands at 24 k-points) to 17 s (bands at 60 k-points) on 16 vCPUs (AMD EPYC), summing to 42 s.", "Our DFT code, r²SCAN single point with band energies (20 atoms, 18 k-points, bands at 12 k-points): 42 s on 4 vCPUs (AMD EPYC).", "Our DFT code, HSE06 single point with band energies (20 atoms, 18 k-points, bands at 4 k-points): 1.8 min on 32 vCPUs (AMD EPYC).", "Our DFT code, r²SCAN single point with band energies (20 atoms, 40 k-points, bands at 4 k-points): 18 s on 4 vCPUs (AMD EPYC).", "Our DFT code, r²SCAN DFPT Γ-point phonons, permittivity and Born charges with their ground state (20 atoms, 40 k-points, further k-points of its own for the field's response): 3.2 min on 16 vCPUs (Intel Xeon).", "pydefect, finite-size charge corrections, 29 runs: 2 to 4 s each on 4 vCPUs (AMD EPYC), summing to 77 s.", "Its runs, timed or not, include those on the perfect crystal, and any on an element, but not those behind its hull of competing phases."]}}